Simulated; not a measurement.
{"formula": "Tl3Sc2CrSe6", "space_group": "C2/m", "property": "effective masses", "method": {"name": "r²SCAN+rVV10 without spin–orbit coupling or phonons, as the bare bands' conductivity masses, averaged over each edge's carriers at 300 K", "program": "The DFT code and BoltzTraP2 26.3.1", "known_error": "We have no test on magnets, whose masses depend strongly on the functional."}, "notes": ["A carrier's mass is the harmonic mean over directions.", "The distance to the next band is the least at one k-point, among the states within 0.1 eV of the edge.", "Spin–orbit coupling on its heavy atoms can change the masses markedly.", "The moments are held in their order, which a real crystal may have lost at 300 K. Another order, even of nearly the same energy, can halve or double a heavy mass.", "The remaining notes are on the crystal's structure and ground state.", "r²SCAN+rVV10 can choose the wrong magnetic order, or give one to a crystal that really has none."], "caution": "Some of these results are doubtful; see the notes after them.", "values": {"electron_mass_mₑ": 2.3, "electron_masses_by_direction_mₑ": {"at 4° from the normal to the ab plane": 1.7, "along b": 2.1, "at 4° from a": 3.6}, "electron_density_of_states_mass_mₑ": 3.6, "effective_density_of_conduction_states_at_300_K_per_cm3": 1.7e+20, "distance_to_the_next_conduction_band_of_its_spin_eV": 0.05, "hole_mass_mₑ": 0.28, "hole_masses_by_direction_mₑ": {"normal to the ab plane": 0.14, "along a": 0.55, "along b": 0.56}, "hole_density_of_states_mass_mₑ": 0.34, "effective_density_of_valence_states_at_300_K_per_cm3": 4.9e+18, "distance_to_the_next_valence_band_of_its_spin_eV": 0.88}, "structure": {"cell": {"a": 6.704, "b": 11.615, "c": 7.963, "beta": 106.25}, "sites": [["Tl", "2a", 0, 0, 0], ["Tl", "4g", 0, 0.327, 0], ["Sc", "4h", 0, 0.1664, 0.5], ["Cr", "2d", 0, 0.5, 0.5], ["Se", "4i", 0.2455, 0, 0.6954], ["Se", "8j", 0.2227, 0.3404, 0.6894]], "relaxed_in": "r²SCAN+rVV10", "starting_structure": "a calculated one from the Alexandria database"}, "ground_state": {"method": "r²SCAN+rVV10", "program": "dft", "energy_above_hull_meV_per_atom": 20, "magnetic_order": "antiferromagnetic"}, "notes_on_the_results": {"notes": ["The gap of these bands, 0.29 eV, is well under HSE06's, 0.59, but HSE06 can overstate the gaps of such compounds, so either may be the nearer.", "The real crystal may be a metal, without these band edges.", "The magnetic cell is twice as large as the crystal's primitive cell. That folds the bands, so the next band can be the same one, brought from another wavevector.", "The remaining notes are on the crystal's structure and ground state.", "The ground state's band edges weren't searched for again with spin–orbit coupling, so its gap with that may be too wide.", "Calculated moments can open a gap as narrow as this crystal's in one that is really a metal, as r²SCAN's do in TaSe₂, though a real gap may also be wider."]}, "run_times": {"this_property": ["r²SCAN+rVV10 single point with band energies, 7 runs (24 atoms, 180 k-points, spin-polarised): from 82 s (bands at 1 k-point) to 7.7 min (bands at 215 k-points) on 16 vCPUs (Intel Xeon), summing to 28 min.", "BoltzTraP2, band interpolation and Boltzmann transport (24 atoms, 8 bands, 720 irreducible k-points): 17 s on 4 vCPUs (AMD EPYC).", "Together these used 7.6 vCPU-hours."]}}